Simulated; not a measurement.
{"formula": "CsCl", "space_group": "Pm-3m", "property": "shifts of the vibrations at Γ with pressure", "method": {"name": "harmonic modes at Γ, from force constants by displacements in r²SCAN+rVV10, in cells with 2% less and more volume, with the shape and atoms relaxed", "program": "The DFT code, with our own scripts for the modes and their slopes", "known_error": "In our tests on 14 insulators without moments, half of 62 measured slopes, all under 10 cm⁻¹ per GPa, were met within 0.4, and nine in ten within 1.1."}, "notes": ["A Grüneisen parameter is −d ln ν/d ln V, and a slope is that times the frequency over the bulk modulus, both at zero pressure and 0 K.", "In our tests, two codes' Grüneisen parameters differed by up to 0.15 for lines above 170 cm⁻¹, and mostly by up to 0.4 for those from 90 to 150, and none under 90 was compared. For a line near 90 cm⁻¹ that pressure softens fast, they were −5.9 and −4.4.", "Polar modes are taken at their transverse frequencies.", "The remaining notes are on the crystal's structure and ground state.", "The gap of a halide in r²SCAN+rVV10 is typically 25 to 35% too narrow, by our tests."], "values": {"highest_mode_slope_cm-1_per_GPa": 13.6, "highest_mode_gruneisen_parameter": 2.7, "least_gruneisen_parameter_of_modes_from_50_cm-1": 2.7, "modes": [{"frequency_cm-1": 107, "symmetry": "T1u", "allowed_in": "infrared", "gruneisen_parameter": 2.7, "slope_cm-1_per_GPa": 13.6, "kinetic_energy_and_motion": "Cl 79%, Cs 21%"}], "bulk_modulus_GPa": 21}, "measured": ["The measured highest infrared-active phonon that isn't an LO mode is 101 cm⁻¹, at room temperature, by far-infrared transmission, on a film (Fuller, thesis, 1965).", "A measured frequency includes anharmonicity, which a harmonic one leaves out, and a mode that the measurement doesn't see can lie higher.", "Measured: bulk modulus 18.2 GPa (CsCl type).", "Measured: bulk modulus 18.2 GPa (295 K, average of room-temperature measurements in Landolt-Börnstein)."], "structure": {"cell": {"a": 4.085}, "sites": [["Cs", "1a", 0, 0, 0], ["Cl", "1b", 0.5, 0.5, 0.5]], "relaxed_in": "r²SCAN+rVV10", "starting_structure": "a measured one from the Crystallography Open Database"}, "ground_state": {"method": "r²SCAN+rVV10", "program": "dft", "energy_above_hull_meV_per_atom": 0, "magnetic_order": "none"}, "notes_on_the_results": {"notes": ["A separate calculation of its harmonic spectrum, by frozen waves, found no imaginary mode at its own wavevectors."]}, "run_times": {"this_property": ["r²SCAN+rVV10 relaxation in a fixed cell, 3 runs (2 atoms, 9×9×9 k-mesh, 1 step): 5 s each on 4 vCPUs (AMD EPYC), summing to 15 s.", "r²SCAN+rVV10 finite-difference Γ-point phonons with their ground state, 2 runs (2 atoms, 128 k-points): 9 s each on 4 vCPUs (Intel Xeon).", "r²SCAN+rVV10 finite-difference Γ-point phonons with their ground state (2 atoms, 128 k-points): 6 s on 4 vCPUs (AMD EPYC).", "Together these used 2.6 vCPU-minutes."]}}